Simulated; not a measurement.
{"title": "Dissociative adsorption, on bare Ir(111): ZnEt₂ dissociates at its bond to Et", "sort": "dissociative adsorption", "process": "Steps of this sort occur in chemical vapour and atomic layer deposition. These molecules and this surface are one of many combinations that were calculated for comparison, and need not be a working process.", "equation": "ZnEt₂ → ZnEt* + Et*", "notation": "A star marks what is bound to the surface. Et is ethyl.", "surface": "bare Ir(111)", "molecules": ["ZnEt₂, diethylzinc (DEZ)"], "series": [{"series": "on several surfaces: ZnEt₂ dissociates at its bond to Et", "what_changes": "the surface", "here": "bare Ir(111)"}, {"series": "on bare Ir(111): ZnEt₂ loses one Et after another, the first as it arrives from the gas", "what_changes": "the number of ligands already lost", "here": 0}], "method": {"slab": "The slab was cut from the bulk crystal, with 4 atomic layers. The lowest 2 are held at the bulk's places. The cell has r²SCAN+rVV10's own lattice constants. For this record DFT relaxed all but the 32 held atoms of the slab's 64 (Ir₆₄), in a periodic cell of 10.84 by 10.84 Å at 120° (1.02 nm²) that is 25 Å high.", "dft": "Plane-wave PAW DFT in our DFT code, with a cutoff of 570 eV (around which the plane waves fade out), a 3×3 mesh of k-points shifted from Γ by 0.5 and 0.5 of a step, Gaussian smearing of 0.2 eV and a dipole correction. Each gas is one molecule in a box, at the same cutoff. Structures were converged on r²SCAN+rVV10's own forces, to 0.03 eV/Å unless a doubt says otherwise, by our optimiser, in which a learned potential only chooses the next point. Each energy is then a single point with a search for lower electronic states, magnetic ones included. The values in rev-vdW-DF2 and RPBE are such single points on r²SCAN+rVV10's structures, and not those methods' own minima or saddles. RPBE has no dispersion term, so can put a state that dispersion binds, as it does a large adsorbed molecule, far too high.", "search": "Paths were searched with the potential PET-MAD (PET-MAD-S 1.6, learned from r²SCAN without spin), with D3(BJ) added. From 4 choices of reacting atoms it relaxed 160 poses with the bonds half made, tried to climb from 32 of them to saddles, and drove the bonds from 20 other starts, and found 6 paths, repeats included. The choices were of these sorts: over one Ir atom; with the molecule's Zn brought to an Ir atom bonded to nine Ir, and its C to an Ir atom bonded to nine Ir. A second learned potential made 126 further searches for saddles and relaxed 200 poses of the adsorbed gas. 2 of the lowest paths were then tried in DFT. The record gives one that runs downhill from the gas if there is one, and otherwise the lowest, preferring those without side reactions. A lower path, or another reaction altogether, may exist. Any barrier between the gas and the path's start wasn't searched for in DFT.", "zero_point_terms": "They are harmonic, from the vibrations of 16 atoms at and around the reacting bonds, with all the others held. Each is for r²SCAN+rVV10's own states, and needn't suit a method whose value is between others.", "warnings": "The optimiser's points go through the program's interface for dynamics, which can warn of a trajectory's energy whenever the search jumps to an unrelated structure. A real change of electronic state at a given structure shows against its single point, and is then listed as a doubt."}, "known_errors": ["This sort of step missed our check against measurements. Against 10 barriers from the gas to the dissociation of H₂, CH₄ and NH₃ on elemental metals, derived from experiments, r²SCAN+rVV10 was off by 0.34 eV on average (55% of their mean size), and too low in 9. Of 24 differences over 0.3 eV between those cases, r²SCAN+rVV10 had the right sign in 24, and was off by 0.26 eV (35%) on average. Most of the references are for a rigid face, where ours relaxes. That of H₂ on Ru is on the way in from the gas, where ours is a later saddle. No precursor was checked.", "In 97 random steps of this kind, searched with one potential, a second search with twice the tries found a path more than 0.1 eV lower, or one with no barrier, in 16, where barriers averaged 0.9 eV. Three slower ones hadn't ended, and neither search can find a mechanism that wasn't among its routes.", "On our structures, mostly of non-metals, VASP's single points repeated 133 of r²SCAN+rVV10's barriers to 0.008 eV on average (1% of their mean size), and 159 reaction energies to 0.012 eV (1%). A finer k-mesh moved such values by under 0.01 eV on average (under 1%), and by 0.17 eV at most.", "Energies are electronic ones, extrapolated to no smearing, with no zero-point, thermal or entropy terms and no spin–orbit coupling. They hold for this slab and coverage, and the slab's size wasn't varied for this case."], "reacting_bonds": {"site_and_mechanism": "over one Ir atom (as the search began, since a pair that it drew together doesn't meet on the path)", "bonds_to_break": ["Zn65–C67"], "pairs_that_the_search_drew_together": ["Zn65–Ir52", "C67–Ir52"]}, "outcome": "No barrier was found along this path. DFT followed it downhill to the reacted state. It starts 0.20 eV below the reactants apart, with the gas's nearest atom 4.2 Å from one of the surface's.", "values": [{"quantity": "barrier from the path's start to its end", "definition": "No saddle was found, in r²SCAN+rVV10. The other methods didn't test that.", "eV": {"r²SCAN+rVV10": 0.0}}, {"quantity": "reaction energy", "definition": "The energy of the path's end less that of the reactants apart. It's negative where the step releases energy. The product is the minimum in which this path ends, and may not be the lowest.", "eV": {"r²SCAN+rVV10": -2.82, "rev-vdW-DF2": -2.39, "RPBE": -1.08}, "agreement": "The slab's 2 methods with dispersion agree on the sign, and span 0.43 eV, or 15% of r²SCAN+rVV10's value. RPBE, without dispersion, has the same sign as r²SCAN+rVV10.", "zero_point_term_to_add_eV": {"r²SCAN+rVV10": 0.01}}, {"quantity": "reaction energy to the lowest product found", "definition": "The same equation's energy, to the lowest product of a separate search over sites and conformers, which a learned potential proposed and DFT relaxed. No path to that product was calculated. This case's series take this value. Its route or site, before it relaxed: over one Ir atom. In it Zn65 is bonded to C74, Ir62, Ir63 and Ir58; C67 is bonded to H71, H72, C66 and Ir52.", "eV": {"r²SCAN+rVV10": -2.88, "rev-vdW-DF2": -2.46, "RPBE": -1.15}, "agreement": "The slab's 2 methods with dispersion agree on the sign, and span 0.42 eV, or 15% of r²SCAN+rVV10's value. RPBE, without dispersion, has the same sign as r²SCAN+rVV10."}], "states": {"about": "All of these are r²SCAN+rVV10's, unless a key names another method. An atom's number is its place in the cell, and a bonded neighbour is any atom within about 1.3 times the sum of the covalent radii, which at a saddle can be a mere contact. Energies count from the surface before the step, with any arriving gas far away. Where a molecule has no bound empty level, its LUMO is a state of its box. A d band's centre is taken from 10 eV below the Fermi level to 5 eV above. The dipole is the whole cell's, and is positive where its positive end is on top.", "in_order": [{"state": "the surface before the step", "is": "a minimum", "bonded_neighbours_Å": {"Ir52": "9 Ir at 2.68 to 2.71"}, "bader_charges_e": {"Ir52": -0.07}, "work_function_eV": 5.63, "d_band_centres_from_the_fermi_level_eV": {"Ir52": -2.39}, "dipole_e_Å": 0.01}, {"state": "the arriving gas", "is": "a molecule of ZnC₄H₁₀", "lengths_Å": {"Zn65–C67": 1.93}, "bonded_neighbours_Å": {"Zn65": "C67 1.93, C74 1.93", "C67": "H72 1.10, H71 1.10, C66 1.53, Zn65 1.93"}, "bader_charges_e": {"Zn65": 0.78, "C67": -0.31}, "homo_lumo_gap_eV": {"r²SCAN+rVV10": 5.15}}, {"state": "the path's start", "is": "no minimum, but the point from which DFT's free relaxation began, as the potential's search placed it", "energy_eV": -0.2, "lengths_Å": {"Zn65–C67": 1.93, "Zn65–Ir52": 4.98, "C67–Ir52": 5.01}}, {"state": "the path's end", "is": "a minimum", "energy_eV": -2.82, "lengths_Å": {"Zn65–C67": 3.41, "Zn65–Ir52": 3.78, "C67–Ir52": 2.13}, "bonded_neighbours_Å": {"Ir52": "C67 2.13, 9 Ir at 2.72 to 2.78", "Zn65": "C74 1.95, Ir55 2.58, Ir51 2.61, Ir56 2.66", "C67": "H72 1.09, H71 1.09, C66 1.52, Ir52 2.13"}, "bader_charges_e": {"Ir52": 0.08, "Zn65": 0.66, "C67": -0.11, "sum over the atoms from the gas": 0.28}, "work_function_eV": 5.07, "dipole_e_Å": 0.32, "other_bonds_since_the_reactants": "Ir51–Zn65, Ir55–Zn65 and Ir56–Zn65 formed"}]}, "structures": {"about": "Positions in Å of the reacting groups and the atoms that hold them, with the vacuum along +z. The slab is periodic in its plane, so two bonded atoms may be printed a cell apart. The minima and saddles are r²SCAN+rVV10's.", "the path's start": "Ir51 2.71 1.57 12.57; Ir52 1.36 3.91 12.57; Ir55 5.42 1.56 12.57; Ir56 4.07 3.91 12.57; Zn65 1.93 2.72 17.38; C66 -0.51 4.09 18.06; C67 0.91 4.35 17.54; H68 -0.98 5.01 18.45; H69 -1.16 3.70 17.27; H70 -0.53 3.37 18.88; H71 1.47 4.96 18.26; H72 0.88 4.93 16.62; C73 4.37 1.35 18.13; C74 2.93 1.09 17.66; H75 4.42 2.12 18.90; H76 4.83 0.45 18.56; H77 5.00 1.68 17.30; H78 2.92 0.43 16.79; H79 2.37 0.55 18.44", "the path's end": "Ir51 2.70 1.55 12.60; Ir52 1.34 3.92 12.71; Ir55 5.46 1.55 12.58; Ir56 4.07 3.94 12.58; Zn65 4.12 2.28 14.66; C66 0.77 2.83 15.57; C67 1.22 4.07 14.83; H68 0.74 3.03 16.65; H69 -0.24 2.52 15.27; H70 1.44 1.98 15.41; H71 2.22 4.38 15.15; H72 0.55 4.91 15.05; C73 6.06 2.91 16.66; C74 4.59 2.55 16.54; H75 6.31 3.81 16.09; H76 6.35 3.09 17.70; H77 6.71 2.11 16.27; H78 4.35 1.63 17.08; H79 3.94 3.34 16.93"}, "run_times": ["search for the step's paths with the learned potential PET-MAD and D3(BJ) (79 atoms): 1,825 s on 16 vCPUs (Intel Xeon).", "first guesses at the step's saddles with the learned potential PET-MAD and D3(BJ) (79 atoms): 277 s on 16 vCPUs (AMD EPYC).", "searches for saddles and their ends with a learned potential, and not DFT, 2 runs (79 atoms): 47 to 134 s each on one shared H100.", "relaxations with a learned potential, and not DFT, 2 runs (79 atoms): 43 to 49 s each on one shared H100.", "checks of the proposed structures with the learned potential PET-MAD and D3(BJ), 2 runs (79 atoms): 22 to 75 s each on 8 vCPUs (AMD EPYC).", "r²SCAN+rVV10 relaxation in our DFT code, with the learned potential PET-MAD choosing the steps, 8 runs (64 to 79 atoms): 95 to 1,277 s each on 16 vCPUs (AMD EPYC, Intel Xeon).", "r²SCAN+rVV10 single point in our DFT code, with a search for lower electronic states, 10 runs (64 to 79 atoms): 545 to 1,124 s each on 16 vCPUs (AMD EPYC, Intel Xeon, Intel Xeon 6975P-C).", "r²SCAN+rVV10 relaxation of a molecule in our DFT code, with the learned potential PET-MAD choosing the steps (15 atoms): 29 s on 8 vCPUs (AMD EPYC).", "r²SCAN+rVV10 single point of a molecule in our DFT code, with a search for lower electronic states (15 atoms): 47 s on 8 vCPUs (AMD EPYC).", "r²SCAN+rVV10 search for saddles and their ends in our DFT code, with the learned potential PET-MAD choosing the steps (79 atoms): 14,543 s on 16 vCPUs (Intel Xeon 6975P-C).", "search for the lowest product with the learned potential PET-MAD and D3(BJ) (79 atoms): 545 s on 16 vCPUs (Intel Xeon).", "rev-vdW-DF2 single point in our DFT code, with a search for lower electronic states, 3 runs (64 to 79 atoms): 251 to 717 s each on 16 vCPUs (AMD EPYC, Intel Xeon).", "RPBE single point in our DFT code, with a search for lower electronic states, 3 runs (64 to 79 atoms): 260 to 656 s each on 16 vCPUs (AMD EPYC, AMD EPYC 9755).", "rev-vdW-DF2 single point of a molecule in our DFT code, with a search for lower electronic states (15 atoms): 47 s on 8 vCPUs (AMD EPYC).", "RPBE single point of a molecule in our DFT code, with a search for lower electronic states (15 atoms): 27 s on 8 vCPUs (AMD EPYC).", "r²SCAN+rVV10 force constants by finite differences in our DFT code, 2 runs (64 to 79 atoms): 198 to 4,729 s each on 16 vCPUs (AMD EPYC, Intel Xeon).", "r²SCAN+rVV10 force constants by finite differences in our DFT code (15 atoms): 1,075 s on 8 vCPUs (Intel Xeon)."]}